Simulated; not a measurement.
{"formula": "Ni3Pb2Se2", "space_group": "R-3m", "property": "electric field gradients and quadrupole couplings", "method": {"name": "r²SCAN", "program": "our DFT code", "known_error": "In our tests on 74 crystals, none a known magnet or with a U, 83 quadrupole couplings lay typically 10% from the measured ones, but small ones can be far off, and in four salts with nearly degenerate d orbitals Fe's Mössbauer splittings were mostly 1.6 to 3 times too large."}, "notes": ["The gradients are for atoms at rest. Vzz is the tensor's principal value of largest size. A coupling is the size of eQVzz/h, for the isotope's tabulated quadrupole moment Q (Stone, IAEA, INDC(NDS)-0833, 2021). A site's number counts its element's sites in the structure's order.", "Spin–orbit coupling is left out, which can move the gradients at and beside Pb. In our tests it moved some heavy elements' by next to nothing, and Bi's in Bi₂Se₃ by over half.", "The gradient at Ni is less sure than the known error says. In our repeats of gradients over 0.3 × 10²¹ V/m² that passed our other checks, our DFT code's and VASP's sizes differed by over a quarter at 17 of 48 sites of Ni and 12 of 44 of Ir, against 4% of all others.", "We haven't compared a gradient at Pb1 and Pb2 with measurement, so the known error doesn't cover it.", "The gradients are those of the magnetic state, whose order, uneven filling of the orbitals or slight distortion can give a site a gradient or an asymmetry that the structure's symmetry forbids. Where it makes a site's atoms differ, the largest is given. An NQR line leaves out the hyperfine field of that order, which would split it."], "caution": "The crystal's structure or ground state is in some doubt; see the notes after the results.", "structure": {"cell": {"a": 5.657, "c": 14.326}, "sites": [["Ni", "9d", 0.5, 0, 0.5], ["Pb", "3a", 0, 0, 0], ["Pb", "3b", 0, 0, 0.5], ["Se", "6c", 0, 0, 0.2782]], "relaxed_in": "r²SCAN", "starting_structure": "a measured one from the Crystallography Open Database"}, "values": {"sites": {"Ni": {"Vzz_1e21_V_per_m2": -0.85, "asymmetry": 0.48, "Vzz_axis": "at 31° to its shortest bond (to Se)", "isotope": "61Ni", "quadrupole_coupling_size_MHz": 3.33, "highest_NQR_line_MHz": 1.73}, "Pb1": {"Vzz_1e21_V_per_m2": -52.9, "asymmetry": 0.0}, "Pb2": {"Vzz_1e21_V_per_m2": 76.1, "asymmetry": 0.0}, "Se": {"Vzz_1e21_V_per_m2": -1.09, "asymmetry": 0.0}}}, "ground_state": {"method": "r²SCAN", "program": "our DFT code", "energy_above_hull_meV_per_atom": 115, "magnetic_order": "ferromagnetic", "kind_of_order_is_decided_in_this_method": false}, "notes_on_the_results": {"notes": ["By Löwdin's projections, Ni's d orbitals hold 8.94 electrons, and dxy + dx²−y² − (dxz + dyz)/2 − dz² is +0.13, with z along the axis of Vzz. These counts move charge from anions to cations, so they compare only between sites with like neighbours, and to about 0.03 electron. A positive imbalance makes Vzz more positive, but uneven p orbitals, which aren't counted, often outweigh it.", "At Pb1, Pb2 and Se, a coarser mesh of k-points may change the gradient by up to a quarter, or by 0.04 × 10²¹ V/m² where it is small.", "The remaining notes are on the crystal's structure and ground state.", "The magnetic order is undecided, since the lowest states are too close to rank with confidence. DFT often gives a metal weak moments that the real one lacks, so this one's may not be real.", "The moments vanish in a run with spin–orbit coupling, so the magnetic order that is given may exist only without it."]}, "run_times": {"this_property": ["Our DFT code, r²SCAN single point with electric field gradients, 2 runs (7 atoms, spin-polarised): 35 s (11×11×11 k-mesh) and 71 s (15×15×15 k-mesh) on 16 vCPUs (AMD EPYC).", "Our DFT code, r²SCAN single point (7 atoms, 9×9×9 k-mesh, spin-polarised): 83 s on 4 vCPUs (AMD EPYC).", "Together these used 34 vCPU-minutes."]}}